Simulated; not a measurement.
{"formula": "Mg2SnSiP4", "space_group": "I-4", "property": "point defect", "of": {"defect": "P vacancy"}, "method": {"name": "HSE06 supercell at one k-point, with the atoms held where r²SCAN left them after a search in PBEsol, and corrected for its size", "program": "VASP 6.6.1, with our DFT code for the band gap and the permittivities, and pydefect 0.10.1 for the correction", "known_error": "Seven anion vacancies' levels were 0.5 eV from measured ones on average."}, "notes": ["Charges from +3 to −3 were calculated, in a supercell of 48 atoms whose images lie 10.7 Å apart. There, at one mean-value k-point, away from Γ, VASP relaxed 19 defect structures with PBEsol, and then, with r²SCAN, the best at each charge that the defect held. A relaxation stops, often at its first step in the second functional, once it is predicted to gain under 4 meV more in the first or 8 meV in the second, and that gain is counted. One that runs out of steps may have up to 50 meV left. The size correction (after Kumagai and Oba) uses a static permittivity of 10.3 to 10.9 by axis.", "VASP then ran HSE06 on six of the defect's structures and on the perfect cell, with the atoms held. Those are the states that were stable in r²SCAN or might become so, and the hybrid hasn't tested any other charge. The valence-band top is the perfect cell's highest level, moved by r²SCAN's step from its k-point to the true top, and the gap of 2.3 eV is HSE06's by our DFT code. These values leave out spin–orbit coupling, which hardly changes the ground state's gap.", "The remaining notes are on the crystal's structure and ground state.", "The gap in r²SCAN is typically 20 to 30% too narrow, by our tests."], "caution": "Some of these results are doubtful; see the notes after them.", "structure": {"cell": {"a": 5.8, "c": 10.888}, "sites": [["Mg", "2a", 0, 0, 0], ["Mg", "2c", 0, 0.5, 0.25], ["Sn", "2b", 0, 0, 0.5], ["Si", "2d", 0, 0.5, 0.75], ["P", "8g", 0.2287, 0.273, 0.8661]], "relaxed_in": "r²SCAN", "starting_structure": "a calculated one from the Open Quantum Materials Database"}, "values": {"host_band_gap_eV": 2.34, "stable_charges": [3, 1, 0, -1], "further_charges_may_be_stable": true, "transition_levels": [{"charges": "+3/+1", "above_valence_band_eV": 0.16, "below_conduction_band_eV": 2.18}, {"charges": "+1/0", "above_valence_band_eV": 1.24, "below_conduction_band_eV": 1.1}, {"charges": "0/-1", "above_valence_band_eV": 1.58, "below_conduction_band_eV": 0.77}]}, "ground_state": {"method": "r²SCAN", "program": "our DFT code", "energy_above_hull_meV_per_atom": 4, "magnetic_order": "none"}, "notes_on_the_results": {"notes": ["As the Fermi level rises through the gap, the defect's charge goes from +3 to +1, then 0, then −1. (+3/+1) lies 0.16 eV above the valence-band top and 2.18 eV below the conduction-band bottom. It takes more than one electron at once, but there the charge +2 lies 0.00 eV higher, so near that a negative U isn't shown. (+1/0) lies 1.24 eV above the valence-band top and 1.10 eV below the conduction-band bottom. (0/−1) lies 1.58 eV above the valence-band top and 0.77 eV below the conduction-band bottom.", "Counting from the valence-band top, the study from r²SCAN's energies, in the same gap, has (+3/+2) at 0.08 eV; (+2/+1) at 0.13 eV; (+1/0) at 1.21 eV; (0/−1) at 1.60 eV.", "At a charge of +3, its nearest Si (at first 2.26 Å away) moves about 0.6 Å outwards, its nearest Sn (at first 2.52 Å away) moves about 0.55 Å outwards, and its 2 nearest Mg (at first 2.53 to 2.57 Å away) move about 0.4 Å outwards. At a charge of +1, its nearest Si (at first 2.26 Å away) moves about 0.55 Å outwards, its nearest Sn (at first 2.52 Å away) moves about 0.4 Å inwards, and its 2 nearest Mg (at first 2.53 to 2.57 Å away) move about 0.05 Å outwards. At a charge of 0, with one unpaired electron and 42% of the atoms' spin on one Si, its nearest Si (at first 2.26 Å away) moves about 0.15 Å outwards, its nearest Sn (at first 2.52 Å away) moves about 0.35 Å inwards, and its 2 nearest Mg (at first 2.53 to 2.57 Å away) move by up to 0.1 Å outwards and 0.1 Å inwards. At a charge of −1, its nearest Si (at first 2.26 Å away) moves about 0.15 Å inwards, its nearest Sn (at first 2.52 Å away) moves about 0.25 Å inwards, and its 2 nearest Mg (at first 2.53 to 2.57 Å away) move by 0.1 to 0.4 Å inwards.", "That near the valence-band top, and at so high a charge, (+3/+1) may not lie in the gap at all, given the error of the correction for the cell's size."]}, "run_times": {"this_property": ["Our DFT code, r²SCAN single point (8 atoms, 4×4×4 k-mesh): 6 s on 4 vCPUs (AMD EPYC).", "Our DFT code, HSE06 single point with band energies (8 atoms, 4×4×4 k-mesh, bands at 2 k-points): 41 s on 16 vCPUs (AMD EPYC).", "Our DFT code, r²SCAN single point with band energies (8 atoms, 5×5×5 k-mesh, bands at 4 k-points): 9 s on 4 vCPUs (AMD EPYC).", "Our DFT code, r²SCAN DFPT Γ-point phonons, permittivity and Born charges with their ground state (8 atoms, 75 k-points, further k-points of its own for the field's response): 23 s on 16 vCPUs (AMD EPYC).", "pydefect, finite-size charge corrections, 27 runs: 2 s each on 4 vCPUs (AMD EPYC), summing to 54 s.", "Its runs, timed or not, include those on the perfect crystal, and the semilocal search for the defect's structures."]}}